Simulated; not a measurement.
{"formula": "CsSeF6", "space_group": "R-3m", "property": "Bader charges", "method": {"name": "r²SCAN, with Bader's analysis of the density", "program": "our DFT code", "known_error": "In our tests on over 100 crystals, our DFT code's and VASP's mean charges of an element differed by 0.01 e in the median, and by about 0.3 e at most, in perchlorates, where our DFT code's match a calculation with all the electrons."}, "notes": ["A Bader charge is not an oxidation state: in a salt it's usually smaller, and in an alloy it also counts how the atoms share the space.", "Our own script averages the atoms' charges, and gives any maximum of the density on a bond between two like atoms of a non-metal or metalloid to those atoms.", "The remaining notes are on the crystal's structure and ground state.", "r²SCAN can choose the wrong magnetic order, or give one to a crystal that really has none."], "caution": "The crystal's structure or ground state is in some doubt; see the notes after the results.", "values": {"mean_charges_e": {"Cs": 0.97, "Se": 2.78, "F": -0.62}, "mean_basin_volumes_Å3": {"Cs": 35.7, "Se": 7.4, "F": 17.0}}, "structure": {"cell": {"a": 7.962, "c": 7.971}, "sites": [["Cs", "3a", 0, 0, 0], ["Se", "3b", 0, 0, 0.5], ["F", "18h", 0.1075, 0.8925, 0.6342]], "relaxed_in": "r²SCAN", "starting_structure": "a calculated one from the Alexandria database"}, "ground_state": {"method": "r²SCAN", "program": "our DFT code", "energy_above_hull_meV_per_atom": 31, "magnetic_order": "antiferromagnetic", "kind_of_order_is_decided_in_this_method": false}, "notes_on_the_results": {"notes": ["The remaining notes are on the crystal's structure and ground state.", "The magnetic order is undecided, since the lowest states are too close to rank with confidence.", "The gap depends on the order: in r²SCAN and on the same k-points, another state, with a net moment of 1.0 μB per formula unit, has a gap that is 0.25 eV narrower.", "Where a spin is spread over several atoms, as here, the gap in r²SCAN was typically about half of HSE06's in our tests."]}, "run_times": {"this_property": ["Our DFT code, r²SCAN single point with Bader charges (32 atoms, 108 k-points, spin-polarised): 50 s on 16 vCPUs (Intel Xeon)."]}}